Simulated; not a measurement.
{"formula": "CsCaF3", "space_group": "Pm-3m", "property": "orbital make-up of the electronic states", "method": {"name": "r²SCAN, with Löwdin's projections of the states", "program": "our DFT code", "known_error": "In our tests on 61 crystals, our DFT code and VASP agreed within 0.05 eV on a centre and 1 point on a share nine times in ten, but another choice of orbitals often changes a share by 10 to 60% of itself, and typically moves a centre by 0.1 eV, or by 0.3 for an early metal's d and 0.7 for a metal's p."}, "notes": ["Our DFT code projects the states on free atoms' orbitals, made orthogonal by Löwdin's method, and our own script averages over energy, so counts and shares are approximate.", "A shell's centre is the mean energy of the middle 80% of its filled states, over all its element's atoms, and its marks are the means around their 10% and 90% points. Its count includes its share of the bonds, so a formally empty shell has one too.", "What a shell has below the lowest energy that is counted, as in the 2s bands of N, O and F, is left out, so its count can be short.", "Energies are from the valence-band top, and states are counted down to −12 eV, or −17 for Cs 5p. A shell may have gaps between its marks, so its centre is a mean and needn't be a level. Weight in a distant band can pull a mark far out, and the centre too.", "The shares of the highest filled and the lowest empty state are means over any states that are degenerate with them. Those within 0.3 eV can differ, since a flatter band nearby can outweigh that state.", "The empty d shell of Ca is projected on for the shares, and not for the counts.", "The empty d shell of Cs isn't projected on, so the other atoms' shares take in part of that weight.", "The d shell of Ca is wide enough to take in part of the neighbours' states, so its weight in the filled states can be too high.", "These states are calculated without spin–orbit coupling, which would split Cs 5p.", "The remaining notes are on the crystal's structure and ground state.", "The gap of a halide in r²SCAN is typically 25 to 35% too narrow, by our tests."], "caution": "Some of these results are doubtful; see the notes after them.", "values": {"filled_shells": {"Cs 5p": {"electrons_per_atom": 5.9, "centre_eV": -4.29, "lower_mark_eV": -4.5, "upper_mark_eV": -3.3}, "F 2p": {"electrons_per_atom": 5.8, "centre_eV": -0.58, "lower_mark_eV": -1.2, "upper_mark_eV": -0.1}}, "shares_within_0.3_eV_of_the_valence_band_top_percent": {"F 2p": 96, "the rest": 3}, "shares_within_0.3_eV_of_the_conduction_band_bottom_percent": {"F 2p": 1, "the rest": 99}, "shares_of_the_highest_filled_state_percent": {"F 2p": 100}, "shares_of_the_lowest_empty_state_percent": {"the rest": 100}}, "structure": {"cell": {"a": 4.517}, "sites": [["Cs", "1a", 0, 0, 0], ["Ca", "1b", 0.5, 0.5, 0.5], ["F", "3c", 0, 0.5, 0.5]], "relaxed_in": "r²SCAN", "starting_structure": "a calculated one from the Materials Project"}, "ground_state": {"method": "r²SCAN", "program": "our DFT code", "energy_above_hull_meV_per_atom": 0, "magnetic_order": "none"}, "notes_on_the_results": {"notes": ["The highest energy at which Cs 5p holds most of the states is −3.95 eV, and the next band begins 2.30 eV above that.", "The rest of the states lies in shells that aren't named, such as most elements' outer s, or in no orbital, as between the atoms. At the conduction-band bottom it is so large that the named shells are a poor description. Most metals' empty p shells aren't projected on, so their neighbours' counts and shares take in part of that weight."]}, "run_times": {"this_property": ["Our DFT code, r²SCAN single point with density of states, 2 runs (5 atoms, 6×6×6 k-mesh, 12×12×12 k-mesh for the density of states): 6 s each on 4 vCPUs (AMD EPYC).", "Of these, the runs added for the analysis of the shells (methods run: r²SCAN) used 24 vCPU-seconds.", "Of these, the runs added for the analysis of the band edges (methods run: r²SCAN) used 24 vCPU-seconds.", "A calculation may also rest on runs that weren't added for it."]}}